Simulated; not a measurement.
{"formula": "FeRh", "space_group": "Pm-3m", "property": "phonon-limited electrical resistivity", "method": {"name": "Harmonic phonons and their coupling to each spin's electrons by linear response in PBEsol, without spin–orbit coupling, and then the Boltzmann equation with the spins held in the ground state's order, whose result our own script scales to the converged plasma energies", "program": "dft", "known_error": "It leaves out magnons and disorder of the spins, and in our tests it gave 0.24 to 0.79 times the measured resistivities of seven magnets that are ordered at 300 K, and Fe's current a polarisation of 21%, against 77% measured in a film (arXiv:2412.20531)."}, "notes": ["The mesh of phonons stands for a supercell 13 Å wide.", "The current is shared between the spins by Ziman's formula, as if only phonons scattered, and no collision flipped a spin.", "Magnons and disorder of the spins are left out. They add to the resistivity and mix the two spins' currents, the more so the nearer the ordering temperature is, which isn't calculated here.", "A magnet's phonons are interpolated plainly, with no correction from the mesh for the Fermi surface, which can put λ a fifth or more off.", "These numbers are for spins that are held in order, which can itself make directions differ. If the real crystal orders only below 300 K, or not at all, then at 300 K its current isn't polarised, and any disordered moments may scatter more than the phonons do.", "It's in PBEsol since the DFT code's linear response in r²SCAN doesn't take magnets.", "The remaining notes are on the crystal's structure and ground state.", "r²SCAN can give a metal moments that are too large, or that the real one lacks, and can choose the wrong order."], "caution": "Some of these results are doubtful; see the notes after them.", "values": {"resistivity_300K_microohm_cm": 3.4, "current_weighted_mean_free_path_300K_nm": 67, "currents_spin_polarisation_towards_the_majority_percent": 93, "carriers_by_spin": {"majority": {"plasma_energy_eV": 4.7, "states_at_fermi_level_per_eV_per_atom": 0.1, "electron_phonon_coupling_lambda": 0.078, "transport_electron_phonon_coupling": 0.069}, "minority": {"plasma_energy_eV": 3.5, "states_at_fermi_level_per_eV_per_atom": 0.92, "electron_phonon_coupling_lambda": 1.03, "transport_electron_phonon_coupling": 1.04}}}, "structure": {"cell": {"a": 2.992}, "sites": [["Fe", "1a", 0, 0, 0], ["Rh", "1b", 0.5, 0.5, 0.5]], "relaxed_in": "r²SCAN", "starting_structure": "a measured one from the Crystallography Open Database"}, "measured": ["The measured Curie temperature of its Fe atoms is 675 K, with antiferromagnetic order below about 370 K, by magnetometry, on a bulk sample (quoted by Eggert et al., RSC Advances, 2020)."], "ground_state": {"method": "r²SCAN", "program": "dft", "energy_above_hull_meV_per_atom": 0, "magnetic_order": "ferromagnetic"}, "notes_on_the_results": {"notes": ["The values aren't for the structure given, but for the one to which it relaxes again in PBEsol, where its volume is 2.7% smaller. The moments within its atoms' spheres are 8% below the ground state's, and its net moment is 4.20 μB per formula unit, against the ground state's 4.41.", "Any mean free path isn't scaled to the converged plasma energies, and its convergence wasn't checked. With an eighth of the points on the mesh for the Fermi surface, the resistivity differs by 8%. For any spin that carries much of the current, the full mesh's density of states is within 3% of the converged one. The phonons' own mesh wasn't refined. At q = (0.5, 0, 0) and q = (0.5, 0.5, 0) in the reciprocal axes of the cell that is given, where a distortion would double the primitive cell, the phonons are merely interpolated, so an instability there could be missed.", "The remaining notes are on the crystal's structure and ground state.", "The ground state leaves out spin–orbit coupling, which is strong on Rh, and can change or remove the moments, and with them the order and any gap."]}, "run_times": {"this_property": ["PBEsol single point (2 atoms, 500 k-points, spin-polarised): 4 s on 4 vCPUs (AMD EPYC).", "PBEsol relaxation, 2 runs (2 atoms, spin-polarised): 12 s (3,456 k-points, 5 steps) and 12 s (8,788 k-points, 4 steps) on 4 vCPUs (AMD EPYC).", "PBEsol DFPT electron–phonon coupling with its ground state and Boltzmann resistivity (2 atoms, 1,458 k-points, 54-point q-mesh, 27,648-point fine k- and q-mesh, spin-polarised): 3.7 min on 16 vCPUs (AMD EPYC).", "Together these used 61 vCPU-minutes."]}}